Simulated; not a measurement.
{"formula": "Na5NbO5", "space_group": "C2/c", "property": "effective masses", "method": {"name": "r²SCAN without spin–orbit coupling or phonons, as the bare bands' conductivity masses, averaged over each edge's carriers at 300 K", "program": "The DFT code and BoltzTraP2 26.3.1", "known_error": "We have no test on bands as narrow as its holes', whose masses depend strongly on the functional, and whose real carriers often hop as small polarons, while in our tests the electrons' masses of 12 semiconductors were 8% off HSE06's."}, "notes": ["A carrier's mass is the harmonic mean over directions.", "The distance to the next band is the least at one k-point, among the states within 0.1 eV of the edge.", "The remaining notes are on the crystal's structure and ground state.", "In a wide-gap oxide of Ti, V, Nb, Ta, Mo or W, the gap in r²SCAN is typically 0 to 15% below the measured edge of absorption, by our tests."], "caution": "The crystal's structure or ground state is in some doubt; see the notes after the results.", "structure": {"cell": {"a": 6.268, "b": 10.183, "c": 9.991, "beta": 106.73}, "sites": [["Na", "4e", 0, 0.1689, 0.25], ["Na", "8f", 0.1656, 0.3416, 0.0783], ["Na", "8f", 0.1707, 0.1147, 0.5498], ["Nb", "4e", 0, 0.5918, 0.25], ["O", "4e", 0, 0.406, 0.25], ["O", "8f", 0.132, 0.3295, 0.6182], ["O", "8f", 0.2027, 0.1072, 0.1044]], "relaxed_in": "r²SCAN", "starting_structure": "a measured one from the Crystallography Open Database"}, "values": {"electron_mass_mₑ": 0.58, "electron_masses_by_direction_mₑ": {"along b": 0.52, "at 10° from the normal to the ab plane": 0.6, "at 10° from a": 0.63}, "electron_density_of_states_mass_mₑ": 0.57, "effective_density_of_conduction_states_at_300_K_per_cm3": 1.1e+19, "conduction_bottom_at": "Γ", "distance_to_the_next_conduction_band_eV": 0.75, "hole_mass_mₑ": 11, "hole_masses_by_direction_mₑ": {"at 6° from the normal to the bc plane": 4.7, "at 6° from c": 21, "along b": 41}, "hole_density_of_states_mass_mₑ": 11, "effective_density_of_valence_states_at_300_K_per_cm3": 8.9e+20, "valence_top_at": "Γ", "distance_to_the_next_valence_band_eV": 0.0}, "ground_state": {"method": "r²SCAN", "program": "dft", "energy_above_hull_meV_per_atom": 0, "magnetic_order": "none"}, "notes_on_the_results": {"notes": ["The remaining notes are on the crystal's structure and ground state.", "Learned potentials relaxed some other structures of this formula and put them higher, and DFT didn't calculate them, so one may still be lower."]}, "run_times": {"this_property": ["r²SCAN single point with band energies, 5 runs (22 atoms, 45 k-points): from 10 s (bands at 60 k-points) to 26 s (bands at 320 k-points) on 16 vCPUs (AMD EPYC), summing to 98 s.", "BoltzTraP2, band interpolation and Boltzmann transport (22 atoms, 6 bands, 444 irreducible k-points): 6 s on 4 vCPUs (AMD EPYC).", "Together these used 27 vCPU-minutes."]}}